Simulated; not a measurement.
{"formula": "TiNi9Sn2", "space_group": "P4/mmm", "property": "Bader charges", "method": {"name": "r²SCAN, with Bader's analysis of the density", "program": "our DFT code", "known_error": "In our tests on over 100 crystals, our DFT code's and VASP's mean charges of an element differed by 0.01 e in the median, and by about 0.3 e at most, in perchlorates, where our DFT code's match a calculation with all the electrons."}, "notes": ["Sites are numbered by element in the order of the structure's list, and are given only where an element's atoms differ by 0.05 e or more.", "A Bader charge is not an oxidation state: in a salt it's usually smaller, and in an alloy it also counts how the atoms share the space.", "Our own script averages the atoms' charges, and gives any maximum of the density on a bond between two like atoms of a non-metal or metalloid to those atoms.", "Electrons between the atoms, as in an electride, count as an atom's unless the density has a maximum there.", "The values leave out spin–orbit coupling."], "values": {"mean_charges_e": {"Ti": 1.46, "Ni": -0.29, "Sn": 0.57}, "charges_of_unlike_sites_e": {"Ni1": -0.41, "Ni2": -0.19, "Ni3": -0.21, "Ni4": -0.35}, "mean_basin_volumes_Å3": {"Ti": 8.9, "Ni": 11.9, "Sn": 14.7}}, "structure": {"cell": {"a": 3.66, "c": 10.883}, "sites": [["Ti", "1a", 0, 0, 0], ["Ni", "1c", 0.5, 0.5, 0], ["Ni", "2e", 0, 0.5, 0.5], ["Ni", "2h", 0.5, 0.5, 0.3308], ["Ni", "4i", 0, 0.5, 0.1576], ["Sn", "2g", 0, 0, 0.3291]], "relaxed_in": "r²SCAN", "starting_structure": "a calculated one from the Alexandria database"}, "ground_state": {"method": "r²SCAN", "program": "our DFT code", "energy_above_hull_meV_per_atom": 4, "magnetic_order": "none"}, "run_times": {"this_property": ["Our DFT code, r²SCAN single point with Bader charges (12 atoms, 588 k-points): 52 s on 4 vCPUs (AMD EPYC)."]}}